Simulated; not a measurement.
{"formula": "Li4I3Br", "space_group": "Pmn2_1", "property": "orbital make-up of the electronic states", "method": {"name": "r²SCAN+rVV10, with Löwdin's projections of the states", "program": "our DFT code", "known_error": "In our tests on 61 crystals, our DFT code and VASP agreed within 0.05 eV on a centre and 1 point on a share nine times in ten, but another choice of orbitals often changes a share by 10 to 60% of itself, and typically moves a centre by 0.1 eV, or by 0.3 for an early metal's d and 0.7 for a metal's p."}, "notes": ["Our DFT code projects the states on free atoms' orbitals, made orthogonal by Löwdin's method, and our own script averages over energy, so counts and shares are approximate.", "A shell's centre is the mean energy of the middle 80% of its filled states, over all its element's atoms, and its marks are the means around their 10% and 90% points. Its count includes its share of the bonds, so a formally empty shell has one too.", "Energies are from the valence-band top, and states are counted down to −17 eV. A shell may have gaps between its marks, so its centre is a mean and needn't be a level. Weight in a distant band can pull a mark far out, and the centre too.", "The shares of the highest filled and the lowest empty state are means over any states that are degenerate with them. Those within 0.3 eV can differ, since a flatter band nearby can outweigh that state.", "These states are calculated without spin–orbit coupling, which would split Br 4p and I 5p.", "The remaining notes are on the crystal's structure and ground state.", "The gap of a halide in r²SCAN+rVV10 is typically 25 to 35% too narrow, by our tests.", "With spin–orbit coupling a gap in r²SCAN+rVV10 is usually too narrow, so it needn't be nearer the real one than the gap without."], "caution": "Some of these results are doubtful; see the notes after them.", "values": {"filled_shells": {"I 5p": {"electrons_per_atom": 5.7, "centre_eV": -0.86, "lower_mark_eV": -1.9, "upper_mark_eV": -0.2}, "Br 4p": {"electrons_per_atom": 5.7, "centre_eV": -1.83, "lower_mark_eV": -2.2, "upper_mark_eV": -0.9}}, "shares_within_0.3_eV_of_the_valence_band_top_percent": {"I 5p": 96, "Br 4p": 3, "the rest": 1}, "shares_within_0.3_eV_of_the_conduction_band_bottom_percent": {"I 5p": 2, "the rest": 98}, "shares_of_the_highest_filled_state_percent": {"I 5p": 92, "Br 4p": 7, "the rest": 1}, "shares_of_the_lowest_empty_state_percent": {"the rest": 100}}, "structure": {"cell": {"a": 8.819, "b": 7.637, "c": 7.138}, "sites": [["Li", "2a", 0, 0.1438, 0], ["Li", "2a", 0, 0.8281, 0.4668], ["Li", "4b", 0.2365, 0.6753, 0.0006], ["I", "2a", 0, 0.1602, 0.6139], ["I", "4b", 0.2491, 0.3315, 0.1146], ["Br", "2a", 0, 0.8305, 0.1135]], "relaxed_in": "r²SCAN+rVV10", "starting_structure": "a calculated one from the Alexandria database"}, "ground_state": {"method": "r²SCAN+rVV10", "program": "our DFT code", "energy_above_hull_meV_per_atom": 7, "magnetic_order": "none"}, "notes_on_the_results": {"notes": ["The rest of the states lies in shells that aren't named, such as most elements' outer s, or in no orbital, as between the atoms. At the conduction-band bottom it is so large that the named shells are a poor description. Most metals' empty p shells aren't projected on, so their neighbours' counts and shares take in part of that weight."]}, "run_times": {"this_property": ["Our DFT code, r²SCAN+rVV10 single point with density of states (16 atoms, 48 k-points, 448-point k-mesh for the density of states): 2.8 min on 16 vCPUs (Intel Xeon)."]}}